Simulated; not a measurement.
{"series": "Core levels after a step on AlN(10-10), with one NH₂ on each top Al and one H on each top N: first AlMe₃ monomer binds at N–H and loses Me as CH₄; and in this step HY replaces the grafted group's Me with Y, releasing CH₄", "what_changes": "the molecule HY", "about": "These values are gathered from the members' own records, and the series may have further members that aren't given here. A pair of members is compared in the methods that have both. The methods disagree on it if two put it in opposite orders, each by more than any stated margin, and it's otherwise too close to tell if one is within that margin. Signs are counted likewise. A percentage is null where the mean size is within the margin. Agreement between methods doesn't show that they're right.", "quantities": [{"quantity": "Al 2p3/2 binding energy from the clean face's vacuum level, in eV", "methods_and_checks": ["Plane-wave PAW DFT in VASP 6.6.1, as the difference of total energies with and without a core hole, corrected on a surface for the hole's periodic images. Each functional takes the same structure, which r²SCAN+rVV10 in our DFT code relaxed, mostly from a learned potential's proposal. Each element's binding energies are tied to one measured line, so the functionals' agreement on their size shows little, and it's their changes between members that test them. The runs have a frozen core, and on our test molecules r²SCAN's 2p shifts of Al, Si, P and S were on average 6 to 7% larger than all-electron PySCF's, by up to 0.6 eV, and some metals' were off by as large a share or more. A small shift whose initial- and final-state parts nearly cancel can be off by a larger one. A member with unlike atoms of an element gives the sort that its note names. Unless the quantity names an element, that atom can be of another element from one member to the next, as the one that binds comes first. Outside metals each face has its own zero, its vacuum level, so a change of binding energy between faces includes that of their potentials, and spectra wouldn't show it as it stands. Members can differ in their site and coverage, and their own records have the known errors."], "members": [{"member": "NH₃", "note": "2p3/2 of Al in CH5AlN, bonded to N and C, and to 2 N of the surface; its sort is unchecked against measurements", "r²SCAN": 77.34, "HSE06": 77.27, "PBEsol": 77.16}, {"member": "N₂H₄", "note": "2p3/2 of Al in CH6AlN2, bonded to N and C, and to 2 N of the surface; its sort is unchecked against measurements", "r²SCAN": 77.3, "HSE06": 77.24, "PBEsol": 77.12}], "agreement": {"margin": 0.1, "all methods": {"on_each_member's_sign": {"agree": 2, "disagree": 0}, "on_each_pair's_order": {"agree": 0, "disagree": 0, "too_close_to_tell": 1}}, "HSE06 against r²SCAN": {"on_each_member's_sign": {"agree": 2, "disagree": 0}, "on_each_pair's_order": {"agree": 0, "disagree": 0, "too_close_to_tell": 1}, "mean_difference": -0.065, "mean_absolute_difference_as_percent_of_the_mean_size": 0.1, "mean_absolute_difference_in_changes_between_members_as_percent_of_their_mean_size": null}, "PBEsol against r²SCAN": {"on_each_member's_sign": {"agree": 2, "disagree": 0}, "on_each_pair's_order": {"agree": 0, "disagree": 0, "too_close_to_tell": 1}, "mean_difference": -0.18, "mean_absolute_difference_as_percent_of_the_mean_size": 0.2, "mean_absolute_difference_in_changes_between_members_as_percent_of_their_mean_size": null}}}, {"quantity": "N 1s binding energy from the clean face's vacuum level, in eV", "methods_and_checks": ["Plane-wave PAW DFT in VASP 6.6.1, as the difference of total energies with and without a core hole, corrected on a surface for the hole's periodic images. Each functional takes the same structure, which r²SCAN+rVV10 in our DFT code relaxed, mostly from a learned potential's proposal. Each element's binding energies are tied to one measured line, so the functionals' agreement on their size shows little, and it's their changes between members that test them. The runs have a frozen core, and on our test molecules r²SCAN's 2p shifts of Al, Si, P and S were on average 6 to 7% larger than all-electron PySCF's, by up to 0.6 eV, and some metals' were off by as large a share or more. A small shift whose initial- and final-state parts nearly cancel can be off by a larger one. A member with unlike atoms of an element gives the sort that its note names. Unless the quantity names an element, that atom can be of another element from one member to the next, as the one that binds comes first. Outside metals each face has its own zero, its vacuum level, so a change of binding energy between faces includes that of their potentials, and spectra wouldn't show it as it stands. Members can differ in their site and coverage, and their own records have the known errors."], "members": [{"member": "NH₃", "note": "1s of N in CH5AlN, bonded to 2 H and Al; its sort is unchecked against measurements", "r²SCAN": 401.72, "HSE06": 401.72, "PBEsol": 401.74}, {"member": "N₂H₄", "note": "1s of N in CH6AlN2, bonded to H, N and Al; its sort is unchecked against measurements", "r²SCAN": 402.32, "HSE06": 402.35, "PBEsol": 402.39}], "agreement": {"margin": 0.1, "all methods": {"on_each_member's_sign": {"agree": 2, "disagree": 0}, "on_each_pair's_order": {"agree": 1, "disagree": 0}}, "HSE06 against r²SCAN": {"on_each_member's_sign": {"agree": 2, "disagree": 0}, "on_each_pair's_order": {"agree": 1, "disagree": 0}, "mean_difference": 0.015, "mean_absolute_difference_as_percent_of_the_mean_size": 0.0, "mean_absolute_difference_in_changes_between_members_as_percent_of_their_mean_size": 5.0}, "PBEsol against r²SCAN": {"on_each_member's_sign": {"agree": 2, "disagree": 0}, "on_each_pair's_order": {"agree": 1, "disagree": 0}, "mean_difference": 0.045, "mean_absolute_difference_as_percent_of_the_mean_size": 0.0, "mean_absolute_difference_in_changes_between_members_as_percent_of_their_mean_size": 8.3}}}, {"quantity": "C 1s binding energy from the clean face's vacuum level, in eV", "methods_and_checks": ["Plane-wave PAW DFT in VASP 6.6.1, as the difference of total energies with and without a core hole, corrected on a surface for the hole's periodic images. Each functional takes the same structure, which r²SCAN+rVV10 in our DFT code relaxed, mostly from a learned potential's proposal. Each element's binding energies are tied to one measured line, so the functionals' agreement on their size shows little, and it's their changes between members that test them. The runs have a frozen core, and on our test molecules r²SCAN's 2p shifts of Al, Si, P and S were on average 6 to 7% larger than all-electron PySCF's, by up to 0.6 eV, and some metals' were off by as large a share or more. A small shift whose initial- and final-state parts nearly cancel can be off by a larger one. A member with unlike atoms of an element gives the sort that its note names. Unless the quantity names an element, that atom can be of another element from one member to the next, as the one that binds comes first. Outside metals each face has its own zero, its vacuum level, so a change of binding energy between faces includes that of their potentials, and spectra wouldn't show it as it stands. Members can differ in their site and coverage, and their own records have the known errors."], "members": [{"member": "NH₃", "note": "1s of C in CH5AlN, bonded to 3 H and Al; its sort is unchecked against measurements", "r²SCAN": 287.85, "HSE06": 287.88, "PBEsol": 287.88}, {"member": "N₂H₄", "note": "1s of C in CH6AlN2, bonded to 3 H and Al; its sort is unchecked against measurements", "r²SCAN": 287.83, "HSE06": 287.87, "PBEsol": 287.87}], "agreement": {"margin": 0.1, "all methods": {"on_each_member's_sign": {"agree": 2, "disagree": 0}, "on_each_pair's_order": {"agree": 0, "disagree": 0, "too_close_to_tell": 1}}, "HSE06 against r²SCAN": {"on_each_member's_sign": {"agree": 2, "disagree": 0}, "on_each_pair's_order": {"agree": 0, "disagree": 0, "too_close_to_tell": 1}, "mean_difference": 0.035, "mean_absolute_difference_as_percent_of_the_mean_size": 0.0, "mean_absolute_difference_in_changes_between_members_as_percent_of_their_mean_size": null}, "PBEsol against r²SCAN": {"on_each_member's_sign": {"agree": 2, "disagree": 0}, "on_each_pair's_order": {"agree": 0, "disagree": 0, "too_close_to_tell": 1}, "mean_difference": 0.035, "mean_absolute_difference_as_percent_of_the_mean_size": 0.0, "mean_absolute_difference_in_changes_between_members_as_percent_of_their_mean_size": null}}}, {"quantity": "shift from the substrate's own line, of a surface atom that the species has changed, in eV", "methods_and_checks": ["Plane-wave PAW DFT in VASP 6.6.1, as the difference of total energies with and without a core hole, corrected on a surface for the hole's periodic images. Each functional takes the same structure, which r²SCAN+rVV10 in our DFT code relaxed, mostly from a learned potential's proposal. Each element's binding energies are tied to one measured line, so the functionals' agreement on their size shows little, and it's their changes between members that test them. The runs have a frozen core, and on our test molecules r²SCAN's 2p shifts of Al, Si, P and S were on average 6 to 7% larger than all-electron PySCF's, by up to 0.6 eV, and some metals' were off by as large a share or more. A small shift whose initial- and final-state parts nearly cancel can be off by a larger one. A member with unlike atoms of an element gives the sort that its note names. Unless the quantity names an element, that atom can be of another element from one member to the next, as the one that binds comes first. Outside metals each face has its own zero, its vacuum level, so a change of binding energy between faces includes that of their potentials, and spectra wouldn't show it as it stands. Members can differ in their site and coverage, and their own records have the known errors."], "members": [{"member": "NH₃", "note": "1s of surface N bonded to 3 Al, and to Al of the species; its sort is unchecked against measurements", "r²SCAN": 0.08, "HSE06": 0.07, "PBEsol": 0.08}, {"member": "N₂H₄", "note": "1s of surface N bonded to 3 Al, and to Al of the species; its sort is unchecked against measurements", "r²SCAN": 0.06, "HSE06": 0.07, "PBEsol": 0.06}], "agreement": {"margin": 0.1, "all methods": {"on_each_member's_sign": {"agree": 0, "disagree": 0, "too_close_to_tell": 2}, "on_each_pair's_order": {"agree": 0, "disagree": 0, "too_close_to_tell": 1}}, "HSE06 against r²SCAN": {"on_each_member's_sign": {"agree": 0, "disagree": 0, "too_close_to_tell": 2}, "on_each_pair's_order": {"agree": 0, "disagree": 0, "too_close_to_tell": 1}, "mean_difference": 0.0, "mean_absolute_difference_as_percent_of_the_mean_size": null, "mean_absolute_difference_in_changes_between_members_as_percent_of_their_mean_size": null}, "PBEsol against r²SCAN": {"on_each_member's_sign": {"agree": 0, "disagree": 0, "too_close_to_tell": 2}, "on_each_pair's_order": {"agree": 0, "disagree": 0, "too_close_to_tell": 1}, "mean_difference": 0.0, "mean_absolute_difference_as_percent_of_the_mean_size": null, "mean_absolute_difference_in_changes_between_members_as_percent_of_their_mean_size": null}}}]}